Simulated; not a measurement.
{"formula": "SrCa3Zn2", "space_group": "P4mm", "property": "relaxed structure and formation energy", "method": {"name": "r²SCAN", "program": "dft", "known_error": "On alloys and other crystals with few anions or none in our tests, it missed measured formation enthalpies by 0.05 eV per atom and volumes by 1.5% on average. Its competing phases and elements may have used any of our builds. Put on one zero, their energies agreed within 0.13 meV per atom in nine of ten, but about one magnetic run in fifty ended in another state."}, "notes": ["A learned potential took the relaxation's first steps, and DFT finished it. No distortion of lower symmetry was looked for, except any that an order of spins or orbitals brings, so the crystal may be unstable against one.", "The hull is built from a list of measured and predicted phases of these elements, in the same method. Most of those were relaxed by a learned potential and then loosely by DFT, which in a few left the potential's cell as it was.", "The states at the Fermi level are averaged over about 0.1 eV.", "A label such as Ca1 counts that element's sites, in the structure's order.", "The formation energy is relative to fcc Sr (ferromagnetic in r²SCAN, unlike the real metal; the moments lower that metal by about 8 meV per Sr atom), fcc Ca and hcp Zn.", "Our list of phases has no other structure of this formula, so none was compared."], "values": {"formation_energy_eV_per_atom": -0.153, "energy_above_hull_meV_per_atom": 19, "cohesive_energy_eV_per_atom": 1.98, "band_gap_eV": 0.0, "states_at_fermi_level_per_eV_per_atom": 0.77, "unenhanced_sommerfeld_coefficient_mJ_per_K2_per_mol_of_atoms": 1.8, "density_g_per_cm3": 2.94, "volume_Å3_per_atom": 31.92, "magnetic_order": "none", "dimensions_of_bonding": 3, "is_polar": true, "nearest_neighbours_Å": {"Ca–Zn": 3.15, "Sr–Zn": 3.33}, "neighbours": {"Sr": "4 Zn at 3.33 Å, 5 Ca (1 at 3.66 and 4 at 4.24 Å) and 4 Sr at 3.77 Å", "Ca1": "4 Zn at 3.15 Å, 1 Sr at 3.66 Å and 8 Ca (4 at 3.77 and 4 at 4.01 Å)", "Ca2": "4 Zn at 3.19 Å and 9 Ca (1 at 3.50, 4 at 3.77 and 4 at 4.01 Å)", "Ca3": "4 Zn at 3.19 Å, 5 Ca (1 at 3.50 and 4 at 3.77 Å) and 4 Sr at 4.24 Å", "Zn1": "8 Ca at 3.19 Å [cube]", "Zn2": "4 Ca at 3.15 Å and 4 Sr at 3.33 Å"}, "shortest_distances_of_other_pairs_Å": {"Zn–Zn": 3.77}, "lowest_mixture_of_other_formulas": [{"formula": "CaZn", "space_group": "Pnma", "share_of_atoms": 0.417, "formation_energy_eV_per_atom": -0.252, "structure_is_by_analogy": true}, {"formula": "Ca5Zn3", "space_group": "I4/mcm", "share_of_atoms": 0.333, "formation_energy_eV_per_atom": -0.191, "structure_is_from": "the Materials Project"}, {"formula": "Sr2Ca", "space_group": "P-3m1", "share_of_atoms": 0.25, "formation_energy_eV_per_atom": -0.01, "structure_is_from": "our own calculations"}], "energy_above_that_mixture_meV_per_atom": 19}, "structure": {"cell": {"a": 3.774, "c": 13.443}, "sites": [["Sr", "1a", 0, 0, 0], ["Ca", "1a", 0, 0, 0.2724], ["Ca", "1b", 0.5, 0.5, 0.4947], ["Ca", "1b", 0.5, 0.5, 0.7551], ["Zn", "1a", 0, 0, 0.625], ["Zn", "1b", 0.5, 0.5, 0.1479]], "relaxed_in": "r²SCAN", "before_relaxation": {"source": "a calculated one from the Open Quantum Materials Database", "space_group": "P4mm", "cell": {"a": 3.778, "c": 13.177}, "sites": [["Sr", "1a", 0, 0, 0], ["Ca", "1a", 0, 0, 0.2787], ["Ca", "1b", 0.5, 0.5, 0.4983], ["Ca", "1b", 0.5, 0.5, 0.7639], ["Zn", "1a", 0, 0, 0.633], ["Zn", "1b", 0.5, 0.5, 0.1498]]}}, "notes_on_the_results": {"notes": ["The relaxed crystal is itself among the listed phases, one from OQMD.", "No lower state came from starting with parallel or opposed spins."]}, "run_times": {"relaxation_and_ground_state": ["The learned potential PET-MAD, first guess at the structure, which DFT may not use (6 atoms): 11 s on 4 vCPUs (AMD EPYC).", "r²SCAN single point, 11 runs: from 7 s (6 atoms, 243 k-points, light settings) to 43 s (12 atoms, 100 k-points, spin-polarised, light settings) on 4 vCPUs (AMD EPYC), summing to 4.5 min.", "r²SCAN relaxation (6 atoms, 196 k-points, 5 steps): 15 s on 4 vCPUs (AMD EPYC).", "r²SCAN relaxation (6 atoms, 486 k-points, 4 steps): 10 s on 16 vCPUs (AMD EPYC).", "r²SCAN single point with band energies (6 atoms, 256 k-points, bands at 126 k-points): 26 s on 4 vCPUs (AMD EPYC).", "Together these used 24 vCPU-minutes."]}}